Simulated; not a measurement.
{"formula": "YPd3", "space_group": "Pm-3m", "property": "relaxed structure and ground state", "method": {"name": "revPBE+D3", "program": "dft", "in_general": "The crystal is relaxed with density functional theory in a plane-wave PAW code, using revPBE+D3, with spin. That is revPBE, a GGA functional, with the D3(BJ) correction for dispersion forces. DFT starts from a learned potential's guess (PET-MAD or PET-OMat) where that lies near the starting structure, and from the starting structure too where the guess goes far. A few collinear magnetic orders are tried wherever a moment survives, and the relaxation keeps the starting symmetry unless such an order lowers it. All this is at 0 K, for perfectly ordered crystals, without zero-point energy, spin–orbit coupling or a Hubbard U."}, "structure": {"cell": {"a": 4.045}, "sites": [["Y", "1a", 0, 0, 0], ["Pd", "3c", 0, 0.5, 0.5]], "relaxed_in": "revPBE+D3", "starting_structure": "a measured one from the Crystallography Open Database", "before_relaxation": {"space_group": "Pm-3m", "cell": {"a": 4.068}, "sites": [["Y", "1a", 0, 0, 0], ["Pd", "3c", 0, 0.5, 0.5]]}}, "values": {"volume_Å3_per_atom": 16.54, "density_g_per_cm3": 10.24, "formation_energy_eV_per_atom": -0.869, "band_gap_eV": 0.0, "magnetic_order": "none"}, "measured": ["Measured at an unlisted temperature: a = 4.068 Å (Loebich and Raub, Journal of the Less-Common Metals 30, 47, 1973; COD 1522384). The relaxed volume is 1.7% smaller."], "notes_on_the_results": {"notes": ["Relaxed YPd₃: space group Pm-3m, 4 atoms in the primitive cell, 16.54 Å³ per atom, 10.24 g/cm³", "Neighbours: Y has 12 Pd at 2.86 Å [cuboctahedron]. Pd has 4 Y at 2.86 Å and 8 Pd at 2.86 Å [cuboctahedron].", "Formation energy: −0.869 eV per atom, from hcp Y (space group P6_3/mmc) and fcc Pd (space group Fm-3m).", "Magnetism: no moments. No lower state came from starting with parallel spins.", "Band gap (revPBE+D3): none, so it is a metal. The density of states at the Fermi level, averaged over about 0.1 eV, is 0.46 per eV per atom."]}, "run_times": {"this_calculation": ["revPBE+D3 single point, 4 runs (4 atoms): from 3 s (128 k-points, spin-polarised) to 5 s (500 k-points, spin-polarised, light settings) on 4 vCPUs (AMD EPYC), summing to 16 s.", "revPBE+D3 relaxation, 2 runs (4 atoms, 5 steps): 5 s (9×9×9 k-mesh) and 10 s (3,456 k-points) on 4 vCPUs (AMD EPYC).", "revPBE+D3 single point with band energies (4 atoms, 686 k-points, bands at 140 k-points): 5 s on 4 vCPUs (AMD EPYC).", "s-dftd3, D3 dispersion energies at several volumes (4 atoms): 1 s on 4 vCPUs (AMD EPYC).", "Together these used 2.5 vCPU-minutes."]}}